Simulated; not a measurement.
{"formula": "CuGaI3Cl", "space_group": "P1", "property": "electric field gradients and quadrupole couplings", "method": {"name": "r²SCAN+rVV10", "program": "dft", "known_error": "In our tests on 74 crystals, 83 quadrupole couplings of various elements lay typically 10% from the measured ones, and within 25% four times in five, though small ones can be far off."}, "notes": ["The gradients are for atoms at rest. Vzz is the tensor's principal value of largest size. A coupling is the size of eQVzz/h, for the isotope's tabulated quadrupole moment Q (Stone, IAEA, INDC(NDS)-0833, 2021). A site's number counts its element's sites in the structure's order.", "Spin–orbit coupling is left out, which can move the gradients at and beside I. In our tests it moved some heavy elements' by next to nothing, and Bi's in Bi₂Se₃ by over half.", "The remaining notes are on the crystal's structure and ground state.", "r²SCAN binds monovalent Cu in halides too weakly against divalent Cu and the metal, by 0.3 to 0.5 eV for each Cu atom in our tests against measurement. So it makes the real CuCl, CuBr and CuI unstable, and halides with less Cu too stable.", "r²SCAN+rVV10 puts Cu's and Ag's filled d levels too high, so such a compound's gap is typically 1 to 2 eV too narrow, and can close."], "caution": "Some of these results are doubtful; see the notes after them.", "values": {"sites": {"Cu": {"Vzz_1e21_V_per_m2": -0.73, "asymmetry": 0.43, "Vzz_axis": "at 41° to its shortest bond (to Cl)", "isotope": "63Cu", "quadrupole_coupling_size_MHz": 3.88, "highest_NQR_line_MHz": 2.0}, "Ga": {"Vzz_1e21_V_per_m2": -0.38, "asymmetry": 0.8, "isotope": "69Ga", "quadrupole_coupling_size_MHz": 1.56, "highest_NQR_line_MHz": 0.86}, "I1": {"Vzz_1e21_V_per_m2": 54.4, "asymmetry": 0.57, "isotope": "127I", "quadrupole_coupling_size_MHz": 906, "highest_NQR_line_MHz": 257}, "I2": {"Vzz_1e21_V_per_m2": 53.9, "asymmetry": 0.62, "isotope": "127I", "quadrupole_coupling_size_MHz": 897, "highest_NQR_line_MHz": 253}, "I3": {"Vzz_1e21_V_per_m2": 54.7, "asymmetry": 0.63, "isotope": "127I", "quadrupole_coupling_size_MHz": 909, "highest_NQR_line_MHz": 256}, "Cl": {"Vzz_1e21_V_per_m2": 15.8, "asymmetry": 0.56, "isotope": "35Cl", "quadrupole_coupling_size_MHz": 31.3, "highest_NQR_line_MHz": 16.4}}}, "structure": {"cell": {"a": 5.875, "b": 6.075, "c": 6.917, "alpha": 64.12, "beta": 65.94, "gamma": 89.56}, "sites": [["Cu", "1a", 0, 0, 0], ["Ga", "1a", 0.7654, 0.2469, 0.5137], ["I", "1a", 0.1458, 0.1389, 0.2426], ["I", "1a", 0.3926, 0.8694, 0.7634], ["I", "1a", 0.6235, 0.6208, 0.2643], ["Cl", "1a", 0.8738, 0.3303, 0.753]], "relaxed_in": "r²SCAN+rVV10", "starting_structure": "a calculated one from the Open Quantum Materials Database"}, "ground_state": {"method": "r²SCAN+rVV10", "program": "dft", "energy_above_hull_meV_per_atom": 14, "magnetic_order": "none"}, "notes_on_the_results": {"notes": ["By Löwdin's projections, Cu's d orbitals hold 9.89 electrons, and dxy + dx²−y² − (dxz + dyz)/2 − dz² is −0.02, with z along the axis of Vzz. These counts move charge from anions to cations, so they compare only between sites with like neighbours, and to about 0.03 electron. A positive imbalance makes Vzz more positive, but uneven p orbitals, which aren't counted, often outweigh it.", "Where the asymmetry is near 1, Vzz's sign and axis say little."]}, "run_times": {"this_property": ["r²SCAN+rVV10 single point with electric field gradients (6 atoms, 216 k-points): 27 s on 16 vCPUs (Intel Xeon).", "r²SCAN+rVV10 single point (6 atoms, 216 k-points): 28 s on 16 vCPUs (Intel Xeon).", "Together these used 15 vCPU-minutes."]}}